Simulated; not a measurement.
{"film": "amorphous SiO₂ with one OH group to six Si", "guest": "Co", "charge": "0", "method": "Plane-wave PAW DFT in our DFT code, at Γ, in fixed periodic cells with one added atom of the guest. Many starts were proposed by a learned potential, and r²SCAN found every structure here, with a cutoff of 330 eV, coarse grids and a held total spin. Energies are single points at those structures, with a free spin and the program's search for lower electronic states, in r²SCAN, r²SCAN+rVV10 and PBEsol at 570 eV, and in HSE06 and DD-PBE0 at 510 eV. (The cutoffs are smooth, and the program's warnings quote their upper ends, 10% higher.) Another method may prefer another site, spin or path than r²SCAN's. DD-PBE0 is PBE0 with 1/ε∞ of exact exchange, here 0.47. A full shell with a wide gap was tested for a magnetic state only in r²SCAN. There is no spin–orbit coupling, and no thermal or zero-point term. A cell's highest filled and lowest empty Kohn–Sham levels are given where they lie at the guest, shifted for its images, which can put them outside the gap.", "cells": "The film is modelled by 5 periodic cells, with no surface, which were chosen from 12 for a low energy and a wide gap. Each was built from chosen groups, with no dangling bond, by Wooten, Winer and Weaire's bond switching on our own rough springs, at a chosen 2.15 g/cm³, so its chemistry is assumed, and a deposited film has more defects. The learned potential PET-MAD-S 1.6 then relaxed each, with or without a brief anneal, and kept whichever of 60 or more local disturbances lowered it, and r²SCAN+rVV10 relaxed it to zero stress. This record uses 3 of them.", "check_against_measurements": "This film and charge haven't been checked. In the method's main check, which it missed, singly charged ions' barriers in SiO₂ and As₂Se₃ were about a quarter too low. Six looser comparisons were from 56% too low to 31% too high, and four disputed or doubtful measurements were missed by factors of 2 to 9.", "known_errors": "Cells' barriers scatter by a median 21% of their mean. A missed chain leaves a barrier too high, and a missed site too low. Searched twice as hard from another seed, 11 barriers under 2.8 eV moved by a mean of 7% (37% at worst). Higher ones are usually too high: 11 moved by a mean of 12% (39% at worst), mostly downwards. The RPA, at r²SCAN's structures, differed from 113 full shells' barriers by a mean of 4%, and VASP's r²SCAN from 14 barriers by 1%. In cells four times as large, 9 barriers at charge +1 moved by a mean of 1.4%, and 3 other saddles weren't found again. Real films have rarer and deeper traps, and other defects, than a few small cells do.", "film_alone": {"atoms_in_a_cell": {"Si": 36, "O": 75, "H": 6}, "density_g_per_cm3": 2.2, "r²SCAN_permittivity_at_Γ_as_a_median_of_three_cells": {"static": 3.94, "optical": 2.13}, "gap_at_Γ_eV": {"r²SCAN": 6.36, "r²SCAN+rVV10": 6.23, "PBEsol": 5.64, "HSE06": 7.5, "DD-PBE0": 10.59}}, "definitions": "A cell's barrier is the highest top on the lowest chain of hops found that takes the guest from its lowest site to a site at least 10 Å away, and counts from the lowest site. The search, in r²SCAN, pulled the guest from the low sites in many directions, ran elastic bands between some of them, converged the saddles that mattered, and relaxed to both sides of each. The other methods were run only at the first site and r²SCAN's one or two highest tops, so they can miss their own highest. It's that atom's own barrier, with no field and no other defect. The charge is the whole cell's, and the barrier has no correction for its images. The film's strain energy is that of its atoms as they stand, with the guest taken away, over the untouched film. Its lasting change compares the last site with the first, each emptied and relaxed. Two of the film's atoms count as bonded up to 0.33 Å over their covalent radii's sum, unless both are Si, Ge, B or P and they share two or more N, O or C neighbours. A bond is listed as broken or made only if their distance also changes by over 0.5 Å, and a metal's contacts with metals, Si or Ge aren't listed.", "this_charge's_mean_energy_over_the_stablest_at_mid-gap_eV": {"r²SCAN": 0.0, "HSE06": 0.19}, "mean_barrier_eV": {"r²SCAN": 2.37, "r²SCAN+rVV10": 2.36, "PBEsol": 2.16, "HSE06": 2.33, "DD-PBE0": 2.51}, "methods_spread_percent_of_r²SCAN's": 15, "methods_agree_on_the_cells'_order": true, "rates": {"about": "log₁₀ of the rate a second of such a move, from each method's mean barrier, with an assumed prefactor of 10¹³ a second, no field, and the film and the charge unchanged. An error of 0.2 eV is 1.5 powers of ten at 400 °C.", "100 °C": {"r²SCAN": -19.0, "r²SCAN+rVV10": -18.9, "PBEsol": -16.2, "HSE06": -18.5, "DD-PBE0": -20.9, "r²SCAN's_slowest_and_fastest_cells": [-22.2, -13.4]}, "400 °C": {"r²SCAN": -4.7, "r²SCAN+rVV10": -4.7, "PBEsol": -3.2, "HSE06": -4.4, "DD-PBE0": -5.8, "r²SCAN's_slowest_and_fastest_cells": [-6.5, -1.6]}}, "by_cell": {"cell 1": {"search": "9 paths that a learned potential proposed, 295 pulls (26 of them drawing together atoms of the film that had lost a bond) and 10 bands met 214 sites and 35 converged saddles, in 16,770 force calls, of which the last 4,258 gained little or nothing.", "barrier_eV": {"r²SCAN": 2.55, "r²SCAN+rVV10": 2.56, "PBEsol": 2.3, "HSE06": 2.4, "DD-PBE0": 2.63}, "r²SCAN": {"lowest_site": {"film's_bonds_changed": {"broken": {"O–H": 2}, "made": {"H–H": 1}}, "neighbours_Å": "O 1.89, O 1.90, H 1.96, O 2.17, O 2.31, O 2.44", "guest's_Bader_charge_e": 1.36, "cell's_moment_μB": 3.0, "guest's_Hirshfeld_moment_μB": 2.61, "highest_filled_level": {"over_the_film's_valence_edge_eV": 2.52, "share_on_the_guest": 0.77}, "lowest_empty_level": {"over_the_film's_valence_edge_eV": 4.56, "share_on_the_guest": 0.85}, "film's_strain_energy_eV": 7.34, "atoms_within_3.6_Å_of_the_guest_xyz": "O -0.27 -1.86 -0.15; O -1.79 0.56 0.24; H 0.05 -0.25 -1.95; H -0.01 0.51 -1.92; O 2.13 0.19 -0.30; O 0.59 1.75 1.38; O -0.10 -0.50 2.39; H 2.46 0.98 -0.76; Si -1.68 -2.42 0.34; Si 0.53 0.93 2.80; Si -3.08 -0.10 -0.39; Si 0.21 3.29 0.99; Si 3.34 -0.86 0.17; O -2.96 -1.74 -0.41; Si -1.50 -1.08 2.97; O -2.05 -2.16 1.93"}, "highest_top": {"distance_from_the_lowest_site_Å": 8.2, "film's_bonds_changed_since_then": {"broken": {"H–H": 1}, "made": {"Si–O": 1, "O–H": 1}}, "neighbours_Å": "H 1.52, O 2.05, O 2.30", "guest's_Bader_charge_e": 1.07, "cell's_moment_μB": 3.0, "guest's_Hirshfeld_moment_μB": 2.74, "lowest_empty_level": {"over_the_film's_valence_edge_eV": 3.2, "share_on_the_guest": 0.75}, "film's_strain_energy_eV": 7.23, "atoms_within_3.6_Å_of_the_guest_xyz": "H -0.42 -0.68 1.29; O -0.70 0.46 -1.87; O -1.19 1.96 0.08; O 2.26 -1.10 -1.00; Si -1.43 1.94 -1.56; O 2.27 -1.55 1.55; O -2.22 -2.31 -0.79; Si 2.45 -2.28 0.14; Si -0.19 -0.10 -3.38; O 1.41 0.04 -3.23; H -2.92 -1.71 -1.07; O 1.25 -3.34 0.03"}, "hops": [{"top_eV": 0.95, "neighbours_at_the_top_Å": "H 1.70, H 1.80, O 1.89, O 2.18, O 2.22", "next_site_eV": 0.62, "neighbours_there_Å": "H 1.57, O 1.89, O 2.11, O 2.28, O 2.29", "guest_moves_Å": 0.5, "film's_largest_move_Å": 2.6}, {"top_eV": 2.18, "top_is": "the highest point of a pull or a band, as no saddle converged", "neighbours_at_the_top_Å": "H 1.63, O 1.95, O 2.15, O 2.21", "next_site_eV": 1.03, "neighbours_there_Å": "H 1.62, O 1.85, O 2.10, O 2.12", "guest_moves_Å": 3.5, "film's_largest_move_Å": 4.3, "lesser_sites_passed": 6}, {"top_eV": 1.94, "top_is": "the highest point of a pull or a band, as no saddle converged", "neighbours_at_the_top_Å": "H 1.71, O 1.93, O 2.09, O 2.17, O 2.44", "next_site_eV": 0.53, "neighbours_there_Å": "H 1.54, O 1.95, O 2.12, O 2.21, O 2.52", "guest_moves_Å": 1.5, "film's_largest_move_Å": 1.4}, {"top_eV": 1.81, "neighbours_at_the_top_Å": "H 1.57, O 1.90, O 2.04, O 2.07", "next_site_eV": 1.04, "neighbours_there_Å": "H 1.59, O 1.93, O 2.11, O 2.12, O 2.30", "guest_moves_Å": 1.3, "film's_largest_move_Å": 4.2, "lesser_sites_passed": 1}, {"top_eV": 2.49, "neighbours_at_the_top_Å": "H 1.52, O 1.86, O 2.03", "next_site_eV": 1.31, "neighbours_there_Å": "H 1.53, O 2.04, O 2.09, O 2.18", "guest_moves_Å": 5.0, "film's_largest_move_Å": 4.9, "lesser_sites_passed": 9}, {"top_eV": 2.55, "neighbours_at_the_top_Å": "H 1.52, O 2.05, O 2.30", "next_site_eV": 1.87, "neighbours_there_Å": "H 1.53, O 2.08, O 2.19, O 2.37", "guest_moves_Å": 4.2, "film's_largest_move_Å": 1.9, "lesser_sites_passed": 3}], "film's_bonds_changed_at_the_end": {"broken": {"H–H": 1}, "made": {"Si–O": 1, "O–H": 1}}, "lasting_change_in_the_film_eV": -2.76}}, "cell 2": {"search": "289 pulls and 7 bands met 175 sites and 20 converged saddles, in 11,885 force calls, of which the last 3,858 gained little or nothing. It had gone on from a lower site that was found after it first ended.", "barrier_eV": {"r²SCAN": 2.6, "r²SCAN+rVV10": 2.58, "PBEsol": 2.49, "HSE06": 2.63, "DD-PBE0": 2.75}, "r²SCAN": {"lowest_site": {"film's_bonds_changed": {"broken": {"O–H": 2}, "made": {"H–H": 1}}, "neighbours_Å": "H 1.80, H 1.81, O 1.83, O 1.85, O 2.15", "guest's_Bader_charge_e": 1.33, "cell's_moment_μB": 3.0, "guest's_Hirshfeld_moment_μB": 2.6, "highest_filled_level": {"over_the_film's_valence_edge_eV": 2.56, "share_on_the_guest": 0.7}, "lowest_empty_level": {"over_the_film's_valence_edge_eV": 4.53, "share_on_the_guest": 0.77}, "film's_strain_energy_eV": 7.1, "atoms_within_3.6_Å_of_the_guest_xyz": "H 0.31 1.59 0.78; H 0.46 1.10 1.37; O 1.22 0.23 -1.35; O -1.72 -0.46 -0.49; O 0.45 -1.79 1.10; Si -2.07 -0.26 -2.03; Si 1.02 -2.92 0.01; O 0.11 -2.88 -1.30; O -1.69 2.71 -0.29; O 0.04 -0.22 3.22; Si 0.19 -1.78 2.75; O -1.69 1.26 -2.52; Si 2.10 0.22 -2.65; O -1.24 -1.31 -2.97"}, "highest_top": {"distance_from_the_lowest_site_Å": 6.8, "film's_bonds_changed_since_then": {"broken": {"H–H": 1}, "made": {"O–H": 1}}, "neighbours_Å": "H 1.53, O 2.15, O 2.20, O 2.20, O 2.52", "guest's_Bader_charge_e": 1.08, "cell's_moment_μB": 3.0, "guest's_Hirshfeld_moment_μB": 2.67, "highest_filled_level": {"over_the_film's_valence_edge_eV": 2.31, "share_on_the_guest": 0.38}, "lowest_empty_level": {"over_the_film's_valence_edge_eV": 4.23, "share_on_the_guest": 0.84}, "film's_strain_energy_eV": 7.03, "atoms_within_3.6_Å_of_the_guest_xyz": "H 0.19 -1.46 0.42; O 1.40 0.77 1.44; O 0.59 2.06 -0.47; O 1.40 -0.42 -1.64; O -1.61 1.29 -1.44; H 1.85 -1.26 -1.45; Si -0.32 2.25 -1.83; Si 1.59 2.32 0.81; O -2.02 -1.65 1.57; Si 2.02 -0.24 2.59; O -1.16 -2.84 -1.53; O 0.41 1.48 -3.06; O -1.43 -0.73 -3.04; H -2.48 -1.07 2.17; Si 1.56 0.33 -3.10; Si -2.47 0.38 -2.50; O 2.49 -1.66 1.93"}, "hops": [{"top_eV": 1.81, "top_is": "the highest point of a pull or a band, as no saddle converged", "neighbours_at_the_top_Å": "O 1.79, H 1.84, H 1.84, O 2.16", "next_site_eV": 0.68, "neighbours_there_Å": "H 1.57, O 1.86, O 2.15", "guest_moves_Å": 1.2, "film's_largest_move_Å": 2.0}, {"top_eV": 1.35, "neighbours_at_the_top_Å": "H 1.53, O 1.80", "next_site_eV": 0.75, "neighbours_there_Å": "H 1.55, O 1.82, O 2.15", "guest_moves_Å": 2.7, "film's_largest_move_Å": 3.5, "lesser_sites_passed": 1}, {"top_eV": 1.11, "neighbours_at_the_top_Å": "H 1.52, O 1.86, O 2.14", "next_site_eV": 0.49, "neighbours_there_Å": "H 1.54, O 1.86, O 2.17, O 2.35", "guest_moves_Å": 3.5, "film's_largest_move_Å": 3.3, "lesser_sites_passed": 4}, {"top_eV": 2.6, "neighbours_at_the_top_Å": "H 1.52, O 2.12, O 2.17", "next_site_eV": 2.22, "neighbours_there_Å": "H 1.54, O 2.09, O 2.15, O 2.25", "guest_moves_Å": 4.0, "film's_largest_move_Å": 3.5, "lesser_sites_passed": 1}, {"top_eV": 2.6, "top_is": "the highest point of a pull or a band, as no saddle converged", "neighbours_at_the_top_Å": "H 1.53, O 2.15, O 2.20, O 2.20, O 2.52", "next_site_eV": 0.78, "neighbours_there_Å": "H 1.56, O 1.84, O 2.11, O 2.16", "guest_moves_Å": 2.2, "film's_largest_move_Å": 3.3, "lesser_sites_passed": 2}, {"top_eV": 2.24, "neighbours_at_the_top_Å": "H 1.53, O 2.02, O 2.08, O 2.45", "next_site_eV": 2.12, "neighbours_there_Å": "H 1.53, O 2.10, O 2.12, O 2.19", "guest_moves_Å": 4.3, "film's_largest_move_Å": 4.1, "lesser_sites_passed": 2}], "film's_bonds_changed_at_the_end": {"broken": {"Si–O": 1, "H–H": 1}, "made": {"Si–O": 1, "O–H": 2}}, "lasting_change_in_the_film_eV": -3.8}}, "cell 3": {"search": "9 paths that a learned potential proposed, 527 pulls (95 of them drawing together atoms of the film that had lost a bond) and 19 bands met 260 sites and 45 converged saddles, in 24,670 force calls, of which the last 3,796 gained little or nothing.", "barrier_eV": {"r²SCAN": 1.95, "r²SCAN+rVV10": 1.94, "PBEsol": 1.68, "HSE06": 1.96, "DD-PBE0": 2.13}, "r²SCAN": {"lowest_site": {"film's_bonds_changed": {"broken": {"O–H": 2}, "made": {"H–H": 1}}, "neighbours_Å": "O 1.80, O 1.83, O 2.10", "guest's_Bader_charge_e": 1.32, "cell's_moment_μB": 3.0, "guest's_Hirshfeld_moment_μB": 2.63, "highest_filled_level": {"over_the_film's_valence_edge_eV": 2.36, "share_on_the_guest": 0.81}, "lowest_empty_level": {"over_the_film's_valence_edge_eV": 4.38, "share_on_the_guest": 0.85}, "film's_strain_energy_eV": 6.95, "atoms_within_3.6_Å_of_the_guest_xyz": "O 1.26 -1.26 -0.26; O 0.07 1.69 -0.69; O -1.08 0.39 1.76; O 1.40 1.32 2.18; Si 1.48 2.32 -1.12; Si 0.09 0.78 2.91; O -2.90 0.95 -0.01; O -2.62 -1.60 -0.65; Si 2.75 -1.60 0.16; Si -2.58 1.11 1.56; O 2.36 1.30 -2.06"}, "highest_top": {"distance_from_the_lowest_site_Å": 11.6, "film's_bonds_changed_since_then": {"broken": {"Si–O": 1, "H–H": 1}, "made": {"Si–O": 1, "O–H": 1}}, "neighbours_Å": "H 1.55, O 2.09, O 2.14, O 2.35, O 2.43", "guest's_Bader_charge_e": 1.1, "cell's_moment_μB": 3.0, "guest's_Hirshfeld_moment_μB": 2.63, "highest_filled_level": {"over_the_film's_valence_edge_eV": 2.27, "share_on_the_guest": 0.37}, "lowest_empty_level": {"over_the_film's_valence_edge_eV": 4.14, "share_on_the_guest": 0.81}, "film's_strain_energy_eV": 6.88, "atoms_within_3.6_Å_of_the_guest_xyz": "H -1.52 0.25 -0.15; O 0.85 1.86 0.42; O 1.88 -0.78 -0.65; O -0.04 1.23 -2.00; O -0.36 -0.37 2.38; O -1.38 -2.13 0.72; H 1.99 -0.67 -1.65; Si 0.76 2.40 -1.16; Si -0.90 -1.89 2.26; Si 1.25 2.35 1.96; Si 2.92 -1.98 -0.10; Si -0.93 0.83 3.38"}, "hops": [{"top_eV": 1.55, "neighbours_at_the_top_Å": "O 1.83, O 1.94, O 2.02", "next_site_eV": 0.09, "neighbours_there_Å": "O 1.84, H 1.88, O 1.89, O 2.20", "guest_moves_Å": 2.6, "film's_largest_move_Å": 4.2, "lesser_sites_passed": 3}, {"top_eV": 1.3, "neighbours_at_the_top_Å": "H 1.65, H 1.76, O 1.85, O 2.30", "next_site_eV": 0.44, "neighbours_there_Å": "H 1.55, O 1.87, O 2.22", "guest_moves_Å": 1.2, "film's_largest_move_Å": 3.5}, {"top_eV": 1.29, "neighbours_at_the_top_Å": "H 1.53, O 1.88, O 2.13", "next_site_eV": 0.35, "neighbours_there_Å": "H 1.56, O 1.84, O 2.07, O 2.37", "guest_moves_Å": 2.9, "film's_largest_move_Å": 3.2, "lesser_sites_passed": 4}, {"top_eV": 1.57, "top_is": "the highest point of a pull or a band, as no saddle converged", "neighbours_at_the_top_Å": "H 1.58, O 1.86, O 2.09, O 2.46", "next_site_eV": 0.26, "neighbours_there_Å": "H 1.56, O 1.85, O 2.04", "guest_moves_Å": 3.3, "film's_largest_move_Å": 3.2, "lesser_sites_passed": 10}, {"top_eV": 1.44, "neighbours_at_the_top_Å": "H 1.51, O 1.87, O 2.14", "next_site_eV": 0.47, "neighbours_there_Å": "H 1.56, O 1.90, O 2.09, O 2.22", "guest_moves_Å": 3.4, "film's_largest_move_Å": 6.3, "lesser_sites_passed": 3}, {"top_eV": 1.95, "top_is": "the highest point of a pull or a band, as no saddle converged", "neighbours_at_the_top_Å": "H 1.55, O 2.09, O 2.14, O 2.35, O 2.43", "next_site_eV": 0.65, "neighbours_there_Å": "H 1.56, O 1.88, O 2.13, O 2.23", "guest_moves_Å": 9.0, "film's_largest_move_Å": 4.9, "lesser_sites_passed": 11}], "film's_bonds_changed_at_the_end": {"broken": {"Si–O": 1, "O–H": 1, "H–H": 1}, "made": {"Si–O": 1, "O–H": 2}}, "lasting_change_in_the_film_eV": -4.84}}}, "doubts": ["Some of these results are doubtful; see the notes after them."], "notes_on_the_results": {"doubts": ["The highest top in cell 2 is the highest point of a pull or a band, as no saddle converged, so it's rough, and more often too high than too low.", "The highest top in cell 3 is the highest point of a pull or a band, as no saddle converged, so it's rough."]}, "run_times": ["further relaxations at one charge, in r²SCAN at the searches' cutoff, in our DFT code, 3 runs (118 atoms): 298 to 309 s each on one H100.", "a stretch of the search for hops, in r²SCAN at the searches' cutoff, in our DFT code, 9 runs (118 atoms): 255 to 4,250 s each on one H100.", "searches for saddles and their ends with a learned potential, and not DFT, 4 runs (118 atoms): 428 to 835 s each on one shared H100.", "saddles from proposed paths, in r²SCAN at the searches' cutoff, in our DFT code, 2 runs (118 atoms): 727 to 794 s each on one H100.", "single points in r²SCAN, with the search for lower states, in our DFT code, 13 runs (117 to 118 atoms): 95 to 1,316 s each on 8 vCPUs (AMD EPYC, AMD EPYC 9755, Intel Xeon Platinum 8488C).", "single points in r²SCAN, then r²SCAN+rVV10, then PBEsol, with the search for lower states, in our DFT code, 8 runs (118 atoms): 299 to 1,189 s each on 8 vCPUs (AMD EPYC, AMD EPYC 9755, Intel Xeon).", "single points in HSE06, then DD-PBE0, with the search for lower states, in our DFT code, 8 runs (118 atoms): 41 to 77 s each on one H100.", "relaxations of the film with the guest taken out, in r²SCAN at the searches' cutoff, in our DFT code, 4 runs (117 atoms): 345 to 938 s each on 4 vCPUs (AMD EPYC 9755, Intel Xeon).", "bands that could complete a lower chain, in r²SCAN at the searches' cutoff, in our DFT code, 3 runs (118 atoms): 79 to 101 s each on one H100."]}